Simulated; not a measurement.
{"title": "The resistivity that dilute I adds to Nb", "method": "Plane-wave PAW DFT in our DFT code, at 570 eV with a Fermi–Dirac smearing of 0.1 eV. In a small cell of 64 sites, r²SCAN relaxed each defect from one or more shaken starts with no symmetry, and the lowest end was searched for lower electronic and magnetic states in each functional but LAK, which is run without spin, and only where r²SCAN finds no moment. A moment that gains under 0.01 eV is dropped. That form, and up to two within 0.2 eV of it, were then relaxed with their symmetry held in a large cell of 216 sites at the crystal's own lattice, which chose between them. The resistivity is that of a lone defect in the infinite metal, to all orders in the large cell's self-consistent potential (on 4×4×4 k-points), and is averaged over its equivalent sites and orientations. One at.% is one defect for each 100 of the crystal's atoms. PBEsol, RPBE and LAK take the same structure, scaled to their own volume of the crystal. It's the cold, dilute limit, with no phonons, clusters or Kondo effect, and with no spin–orbit coupling unless that is named.", "our tests": "In our r²SCAN tests on about ten symmetric defects in six good metals, a denser mesh or a smearing of 0.04 eV changed the resistivity by at most 2%, and a cell of half the size by at most 4% (or 5% for one very weak scatterer). On 28 impurities' places, about twice as many fresh starts of the same kinds found nothing lower by more than about 0.01 eV, but other kinds of start often did. The functionals' spread is no bound on the error. Where H, B, C, N, O, F, P, S, Cl or Ar stands for a host atom, it was also searched from farther off that site. That found a lower form or pair at about one site in five, as their records say. Other guests had that search only in a few roomy hosts. About 600 of the searched sites also had a wider search in VASP, which led to a still lower form or pair at about 4% of them, so some of the rest probably have one too.", "lab check": "This method passed its lab check on elemental metals. The main method differed from the measured residual resistivities of 67 solutes and vacancies, in 12 elemental metals, by 30% on average, where our limit for passing is 35%. The 6 vacancies were off by a factor of 1.6 on average (5 too high), and the 12 solutes in cobalt by a factor of 1.6 on average (11 too low). The worst was a magnetic solute, too low by a factor of 4.9 in r²SCAN, but within a quarter in three other functionals. The main method differed from 6 less certain values, among them Ru's only two, by a factor of 2.3 on average. We found no measurement for Rh, Ir or a compound.", "host": {"formula": "Nb", "structure": "bcc", "space group": "Im-3m (229)", "a, b and c in r²SCAN, Å": [3.304, 3.304, 3.304]}, "defects": [{"defect": "I on the Nb site", "the added resistivity in the dilute limit, in µΩ·cm per at.%, as a mean over directions": {"r²SCAN": 5.97, "PBEsol": 5.69, "RPBE": 5.97, "LAK": 6.47}, "the methods' range, as % of their mean": 13, "that resistivity from the small cell, in r²SCAN": {"relaxed": 5.98, "with the host's atoms left on their sites": 4.86}, "the relaxed defect, in r²SCAN": {"nearest atoms' distances from it, Å (and those of their sites in the perfect crystal)": ["8 Nb at 2.93 (2.86)", "6 Nb at 3.32 (3.30)"], "largest move of a host atom, Å": 0.07, "swelling of the crystal at a fixed number of sites, Å³, from the stress": 3.8, "Bader charge, e": -0.95}, "search": {"starts": 1}}], "series": ["The resistivity of I in place of an atom in conductors for wiring", "The resistivity of foreign atoms on the Nb site of Nb"], "structures, in r²SCAN": {"crystal": {"primitive vectors, Å": [[-1.6522, 1.6522, 1.6522], [1.6522, -1.6522, 1.6522], [1.6522, 1.6522, -1.6522]], "atoms, Å": ["Nb 0 0 0"], "supercell, in primitive vectors": [[6, 0, 0], [0, 6, 0], [0, 0, 6]]}, "I on the Nb site": {"place in the crystal, Å": [0.0, 0.0, 0.0], "nearest atoms, from there": ["I 0 0 0", "Nb 1.693 1.693 -1.693", "Nb -1.693 -1.693 1.693", "Nb 1.693 -1.693 1.693", "Nb -1.693 1.693 -1.693", "Nb -1.693 1.693 1.693", "Nb 1.693 1.693 1.693", "Nb 1.693 -1.693 -1.693", "Nb -1.693 -1.693 -1.693", "Nb 3.32 0 0", "Nb -3.32 0 0", "Nb 0 3.32 0", "Nb 0 0 3.32", "Nb 0 -3.32 0", "Nb 0 0 -3.32", "Nb 0 -3.31 3.31", "Nb 0 3.31 -3.31", "Nb -3.31 0 3.31", "Nb 3.31 3.31 0", "Nb 3.31 0 3.31", "Nb -3.31 3.31 0", "Nb 0 3.31 3.31", "Nb 0 -3.31 -3.31", "Nb 3.31 0 -3.31", "Nb 3.31 -3.31 0", "Nb -3.31 0 -3.31", "Nb -3.31 -3.31 0"]}}, "run_times": ["r²SCAN relaxation of the perfect crystal in our DFT code (1 atoms): 4 s on 8 vCPUs (AMD EPYC).", "r²SCAN relaxations from several starts, without symmetry, in our DFT code (64 atoms): 1,158 s on 16 vCPUs (Intel Xeon).", "r²SCAN search for lower electronic states in our DFT code (64 atoms): 782 s on 16 vCPUs (Intel Xeon).", "PBEsol stresses of the perfect crystal, for its volume, in our DFT code (1 atoms): 7 s on 8 vCPUs (AMD EPYC).", "PBEsol search for lower electronic states in our DFT code (64 atoms): 379 s on 16 vCPUs (AMD EPYC 9755).", "RPBE stresses of the perfect crystal, for its volume, in our DFT code (1 atoms): 7 s on 8 vCPUs (AMD EPYC).", "RPBE search for lower electronic states in our DFT code (64 atoms): 536 s on 16 vCPUs (Intel Xeon Platinum 8488C).", "r²SCAN relaxation in our DFT code (216 atoms): 237 s on 16 vCPUs (Intel Xeon 6975P-C).", "r²SCAN residual resistivity in our DFT code, 3 runs (64 to 216 atoms): 83 to 732 s each on 16 vCPUs (Intel Xeon 6975P-C).", "PBEsol residual resistivity in our DFT code (216 atoms): 597 s on 16 vCPUs (Intel Xeon 6975P-C).", "RPBE residual resistivity in our DFT code (216 atoms): 369 s on 16 vCPUs (AMD EPYC).", "LAK stresses of the perfect crystal, for its volume, in our DFT code (1 atoms): 10 s on 8 vCPUs (AMD EPYC).", "LAK residual resistivity in our DFT code (216 atoms): 743 s on 16 vCPUs (Intel Xeon 6975P-C).", "r²SCAN single point on the perfect supercell in our DFT code, 2 runs (64 to 216 atoms): 40 to 60 s each on 16 vCPUs (AMD EPYC, Intel Xeon).", "PBEsol single point on the perfect supercell in our DFT code (216 atoms): 57 s on 16 vCPUs (AMD EPYC).", "RPBE single point on the perfect supercell in our DFT code (216 atoms): 57 s on 16 vCPUs (AMD EPYC).", "r²SCAN stresses of the perfect crystal, for its volume, in our DFT code (1 atoms): 8 s on 8 vCPUs (AMD EPYC)."]}